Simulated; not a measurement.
{"formula": "GeS2", "space_group": "P2_1/c", "property": "Seebeck coefficient against doping and temperature", "of": {"carriers": "electrons"}, "method": {"name": "Boltzmann equation at a constant relaxation time, on HSE06's bands without spin–orbit coupling, as our own script fitted them to its levels and r²SCAN's", "program": "The DFT code and BoltzTraP2 26.3.1", "known_error": "In our only tests with gaps over 1 eV in r²SCAN, on three oxides and TiCoSb, whose gaps reach 2.2 eV, it fell short of all 14 measured coefficients, typically by a third. Those tests were with spin–orbit coupling. Our checks add no k-points between the lines that a note describes, so a value can occasionally be off by several times what they show, above all where many bands cross near an edge, as in a supercell."}, "notes": ["Each mass is that of one parabolic band with as many electrons and the same conductivity or Seebeck coefficient.", "While one sign of carrier conducts, the coefficient depends on how the relaxation time changes with energy, and not on its length. The second set of values has scattering in proportion to the density of states, which in doped crystals missed measurements by more, nearly always falling short, and sometimes had the wrong sign.", "The highest power factor is sought among the dopings of 10¹⁷ to 10²¹ per cm³ that give the coefficient the carriers' own sign, and leave the Fermi level within 0.5 eV of the gap.", "Doping only moves the Fermi level in the static crystal's bands, which is crude at 10²¹ per cm³. Phonon drag and polarons are left out, and whether the crystal can be so doped or so heated isn't calculated.", "The remaining notes are on the crystal's structure and ground state.", "A real form can lie above another if it is made at high pressure or temperature. DFT can also misrank two forms, as r²SCAN puts rutile above anatase, and hcp Co above bcc.", "The gap in r²SCAN+rVV10 is typically 20 to 30% too narrow, by our tests."], "caution": "Some of these results are doubtful; see the notes after them.", "structure": {"cell": {"a": 6.719, "b": 16.122, "c": 11.445, "beta": 90.79}, "sites": [["Ge", "4e", 0.1576, 0.1527, 0.279], ["Ge", "4e", 0.1734, 0.6925, 0.7761], ["Ge", "4e", 0.329, 0.1516, 0.7208], ["Ge", "4e", 0.3399, 0.5026, 0.7045], ["S", "4e", 0.0731, 0.1691, 0.5998], ["S", "4e", 0.1686, 0.6772, 0.2133], ["S", "4e", 0.1763, 0.6091, 0.622], ["S", "4e", 0.2213, 0.0364, 0.3779], ["S", "4e", 0.2727, 0.1129, 0.1053], ["S", "4e", 0.3293, 0.2442, 0.8633], ["S", "4e", 0.3332, 0.0257, 0.8006], ["S", "4e", 0.4202, 0.6677, 0.9019]], "relaxed_in": "r²SCAN+rVV10", "starting_structure": "a measured one from the Crystallography Open Database"}, "values": {"net_doping_per_cm3": [1e+18, 1e+19, 1e+20, 1e+21], "seebeck_coefficient_microvolt_per_K": {"300 K": [-542, -344, -156, -7], "600 K": [-605, -406, -209, -44], "900 K": [-645, -447, -250, -78]}, "seebeck_coefficient_with_scattering_by_density_of_states_microvolt_per_K": {"300 K": [-494, -298, -125, 32], "600 K": [-575, -378, -184, 9], "900 K": [-613, -415, -217, -21]}, "seebeck_coefficient_by_axis_microvolt_per_K": {"best conducting": {"300 K": [-545, -348, -160, -5], "600 K": [-608, -409, -212, -39], "900 K": [-645, -447, -249, -71]}, "second": {"300 K": [-508, -310, -114, null], "600 K": [-562, -364, null, null], "900 K": [null, null, null, null]}, "third": {"300 K": [-576, -379, -191, null], "600 K": [-632, -433, -234, null], "900 K": [-686, -488, -292, null]}}, "conductivity_over_relaxation_time_1e18_per_ohm_m_s": {"300 K": [0.035, 0.35, 3.3, 13], "600 K": [0.027, 0.27, 2.5, 13], "900 K": [0.021, 0.2, 1.9, 12]}, "conductivity_over_relaxation_time_by_axis_1e18_per_ohm_m_s": {"best conducting": {"300 K": [0.09, 0.9, 8.4, 36], "600 K": [0.071, 0.71, 6.7, 35], "900 K": [0.055, 0.54, 5.2, 31]}, "second": {"300 K": [0.013, 0.13, 1.0, null], "600 K": [0.0071, 0.07, null, null], "900 K": [null, null, null, null]}, "third": {"300 K": [0.0032, 0.032, 0.33, null], "600 K": [0.0031, 0.031, 0.31, null], "900 K": [0.0027, 0.027, 0.27, null]}}, "fermi_level_above_the_conduction_band_bottom_eV": {"300 K": [-0.1, -0.04, 0.03, 0.23], "600 K": [-0.26, -0.14, -0.01, 0.21], "900 K": [-0.44, -0.26, -0.07, 0.18]}, "conductivity_mass_in_electron_masses": {"300 K": [0.79, 0.8, 0.87, 2.2], "600 K": [1.0, 1.0, 1.1, 2.2], "900 K": [1.4, 1.4, 1.5, 2.4]}, "seebeck_mass_in_electron_masses": {"300 K": [1.5, 1.4, 1.4, null], "600 K": [1.2, 1.2, 1.1, 0.73], "900 K": [1.1, 1.1, 1.0, 0.9]}, "highest_power_factor_over_relaxation_time_1e10_W_per_m_K2_s": {"300 K": 8.0, "600 K": 11, "900 K": 13}, "doping_at_that_power_factor_per_cm3": {"300 K": 9e+19, "600 K": 1e+20, "900 K": 2e+20}, "seebeck_coefficient_at_that_power_factor_microvolt_per_K": {"300 K": -168, "600 K": -186, "900 K": -188}, "gap_of_these_bands_eV": 3.47}, "ground_state": {"method": "r²SCAN+rVV10", "program": "dft", "energy_above_hull_meV_per_atom": 8, "magnetic_order": "none"}, "notes_on_the_results": {"notes": ["The bands are r²SCAN's, corrected by a fit to HSE06's own levels at 33 k-points. Near the edges the fit misses a point that is left out of it by about 4 meV, on average.", "The bands have a gap of 3.47 eV, against a gap of 2.74 eV in r²SCAN.", "These bands leave out spin–orbit coupling, which in so large a cell could need more than the 108 GiB of memory that we gave a run. It would change the coefficient wherever it splits or moves a band's edge. In the DFT code's r²SCAN, the bands have a gap of 2.73 eV with it, and a gap of 2.74 eV without.", "The sums count the calculated bands' states within 1.2 eV of the band edges, with BoltzTraP2's limit on the Fermi function's argument (fd._FD_XMAX) set to 60. For the second set, our script finds the mean squared velocity at each energy in bins of 0.005 meV, on up to eight randomly shifted k-meshes.", "BoltzTraP2 interpolated the bands from 297 k-points that symmetry leaves distinct, and misses further points near the edges by about 2 meV. The crystal's lattice planes lie up to 16.1 Å apart, so each k-point near a band edge was put on a line of 16 across the zone, at right angles to those planes. As a check, the sums were repeated with lines of half as many, and with a Fourier series that is smoother from one line to the next, each time with other random shifts. That changes the given tables of Seebeck coefficients and conductivities by 5% or less, with a coefficient's size taken as at least 86 μV/K and at most 500. Any that it changes by over 5%, or doesn't give, is null, as is an axis's coefficient wherever its conductivity is. So is any mass or power factor that rests on one, or itself changes by over 10%, or whose best doping isn't settled. A Seebeck mass is also null where the coefficient is under 10 μV/K in size.", "The values without an axis are for grains of all orientations side by side. In so low a symmetry the axes are the conductivity's principal ones, which are found anew at each doping and temperature. It can conduct under 5% as well along the second and along the third as it does at best, so the coefficient there is of little use.", "The remaining notes are on the crystal's structure and ground state.", "The crystal lies 8 meV per atom above another structure of this formula, a measured one (COD 1528803) in space group I-42d, whose strongest bonds, judged by their lengths, form a three-dimensional network."]}, "run_times": {"this_property": ["r²SCAN single point, 2 runs (48 atoms): 10 s (8 k-points) and 20 s (36 k-points) on 16 vCPUs (AMD EPYC).", "r²SCAN single point with band energies, 5 runs (48 atoms, 8 k-points): from 15 s (bands at 15 k-points) to 3.6 min (bands at 71 k-points) on 16 vCPUs, summing to 8.2 min.", "r²SCAN single point with band energies, 4 runs (48 atoms, 8 k-points): from 12 s (bands at 3 k-points) to 61 s (bands at 56 k-points) on 16 vCPUs (AMD EPYC), summing to 2.4 min.", "Gaussian-process model of a hybrid's correction to the bands, 3 runs: 1 to 2 s each on 4 vCPUs (AMD EPYC), summing to 5 s.", "HSE06 single point with band energies, 5 runs (48 atoms, 4 k-points, bands at 6 k-points, light settings): 40 to 44 s each on 32 vCPUs (AMD EPYC), summing to 3.5 min.", "BoltzTraP2, band interpolation and Boltzmann transport, 3 runs (48 atoms, 48 bands): from 15 s (153 irreducible k-points) to 27 s (297 irreducible k-points) on 4 vCPUs (AMD EPYC), summing to 68 s.", "Together these used 4.9 vCPU-hours."]}}